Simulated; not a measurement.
{"formula": "Ca(OH)2", "space_group": "P-3m1", "property": "the optical frequencies, with the atoms that move in each", "method": {"name": "lattice dynamics at Γ, starting from the crystal as relaxed in AM05", "program": "VASP 6.6.1", "run_in": "AM05", "as_run": ["VASP calculated the vibrations at Γ from displacements in AM05, for the relaxed crystal."], "in_general": "The harmonic frequencies at the zone centre of the primitive cell are calculated in the ground state's own method and magnetic order, for a metal or an insulator. They leave out the longitudinal shift, anharmonicity and the rest of the zone, so they can't show that a crystal is stable. Against 15 or more crystals' measurements, r²SCAN's and HSE06's highest frequency was typically 2 or 3% off, more if soft. Our DFT code gives the force constants, or VASP the forces on displaced atoms, from which our own scripts take them. The scripts impose the crystal's symmetry and the acoustic sum rule, and find the modes."}, "notes": ["VASP calculated the vibrations at Γ from displacements in AM05, for the relaxed crystal."], "values": {"lowest_optical_vibration_at_Γ_in_cm⁻¹": 240, "highest_vibration_at_Γ_without_the_longitudinal_shift_in_cm⁻¹": 3669}, "structure": {"cell": {"a": 3.581, "c": 4.894}, "sites": [["Ca", "1a", 0, 0, 0], ["O", "2d", "1/3", "2/3", 0.2325], ["H", "2d", "1/3", "2/3", 0.4314]], "relaxed_in": "AM05", "starting_structure": "a measured one from the Crystallography Open Database"}, "notes_on_the_results": {"notes": ["Optical vibrations at Γ in cm⁻¹, each with the element that has the largest share of its kinetic energy: 240 (×2, 99% O), 266 (×2, 57% O), 337 (×2, 95% H), 344 (51% O), 354 (94% O), 681 (×2, 99% H), 3643 (94% H), 3669 (94% H). In a polar crystal these are the transverse frequencies.", "Each element's frequency in cm⁻¹, if one of its atoms moved in every primitive cell, all in step, with the other atoms held, as a root mean square over sites and directions: Ca 203, O 569 and H 2095. That leaves out the forces between an atom and its own copies, the nearest 3.6 Å away, so an atom that moved alone could be far faster. The root mean square of all the frequencies at Γ, with the three acoustic ones as zero, is 1376 cm⁻¹."]}, "run_times": {"this_calculation": ["VASP, AM05 forces in one displaced cell for Γ phonons, 5 runs (5 atoms, 240 k-points): 15 to 65 s each on 16 vCPUs, summing to 2.6 min."]}}